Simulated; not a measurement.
{"material": "amorphous SiO₂/largely crystalline HfO₂ with an oxide layer of 50% B and 50% Sc", "family": "dipole layers between amorphous silica and largely crystalline hafnia", "design": {"dopant": "B", "codopant": "Sc", "share": 50}, "added_cations_1e14_per_cm2": {"B": 3.63, "Sc": 3.63}, "method": "Learned potentials made this structure. NEP89 quenched the two films, and PET-MAD relaxed them, and then, with every mass set to 25 u, melted the middle of the stack at 5000 K, held it at 3200 K for 4.5 ps, cooled it to 1400 K in 9 ps and then to 100 K, and relaxed it. r²SCAN at 500 eV (PAW, Γ point, dipole correction) then relaxed it for up to 12 steps, towards 0.12 eV/Å. Atoms tagged 0 stayed where the potentials put them, and those tagged 2 moved as one body. The undoped stacks' and crystalline oxides' values were calculated beforehand in the DFT code, with the same PAW files. A threshold shift is the vacuum step of a blank, which is the same stack with a layer of HfO₂, less this stack's.", "check_against_measurements": "This method missed its check: for six elements, differences between mean shifts were 0.32 V off, where 0.25 was allowed and predicting no change gives 0.44. That supports a large change's direction, and not its size. The other quantities are unchecked. No measured shift was compared for B. Measured with Sc alone, in other stacks: −0.05 V for a whole film of its oxide, with fixed charge taken out (Adachi et al., ECS Transactions 11(4), 157, 2007).", "limits": "There is no silicon channel, gate metal or fixed charge, and the layer was put at the interface by hand. The potentials have no explicit long-range electrostatics. PET-MAD's energies favour large dipoles more than r²SCAN's do, so it probably exaggerates differences between layers. The slab's free faces can set its gap. The melt's height is fixed by an assumed volume for each oxide, which the added thickness mostly repeats.", "note": "This is one small glass. Its step scatters from glass to glass by 0.6 to 1.2 V, depending on the layer, so only the mean of many is a prediction. A state's shares are as the DFT code divides it among the atoms, and another division would give other shares.", "zero_of_the_shifts": "The blank only adds HfO₂ to HfO₂, which should shift nothing, yet its vacuum step lies 0.26 ± 0.05 V from that of the stack with no layer, for an unknown cause. So the zero of these shifts is unsure by about that much, and those from the blank were mostly more negative than the measured ones. This layer's mean shift is negative from the blank and positive from the stack with no layer, so the calculation doesn't show which way it moves a threshold.", "threshold_shift_of_all_cells_V": {"mean": -0.208, "standard_error": 0.075, "cells": 126, "mean_from_the_stack_with_no_layer": 0.061}, "r2SCAN": {"vacuum_step_hafnia_less_silica_eV": -1.552, "slab_gap_eV": 4.164, "highest_filled_state_shares": {"Si": 0.0, "O": 0.95, "Hf": 0.03, "Sc": 0.02, "B": 0.0}, "lowest_empty_state_shares": {"Si": 0.01, "O": 0.32, "Hf": 0.4, "Sc": 0.27, "B": 0.0}, "threshold_shift_V": -0.048, "largest_force_left_eV_per_angstrom": 2.177, "dopants": {"B": {"effective_coordination_number": 2.71, "oxygen_bond_angstrom": 1.343, "share_of_its_oxygens_on_Si": 0.1, "share_of_its_oxygens_on_Hf": 0.8}, "Sc": {"effective_coordination_number": 4.4, "oxygen_bond_angstrom": 2.069, "share_of_its_oxygens_on_Si": 0.39, "share_of_its_oxygens_on_Hf": 0.61}}, "Si_O_Si_bridges": 43, "oxygens_on_one_Si": 10, "O_O_bonds": 0}, "structure_from_the_learned_potentials": {"cell_angstrom": [10.5, 10.5, 29.0], "elements": "Si Si Si Si O Si O O O O O O O O Si O Si O O O O Si Si O Si O Si Si O Si O Si O O Si O O Si Si O Si O O O Si O Si O O O O O O O O Si O O O Si O O O O O O Si O O O Si O O O O Hf Hf Hf O O Hf O Hf O Hf O O Hf O O Hf Hf O O Hf Hf O O Hf Hf O O O O Hf O O Hf O Hf O O Hf O O O O O O O Hf O O O O Hf Hf O O O O O Hf Hf O O O O O O O O Hf Hf Sc B O B O O B O O O B O Sc O O O Sc O Sc O", "tags": "10110101010010101001100110010000001010010001110011011111001011010101111012222222211112211112212111111122111221212121221211121121221112221212222211111111111111111111", "positions_angstrom": [[6.278, 7.417, 12.447], [0.029, 0.477, 6.403], [4.288, 1.223, 11.168], [1.371, 1.098, 10.045], [0.359, 4.674, 5.764], [9.467, 2.614, 11.29], [9.82, 3.483, 7.786], [8.896, 1.279, 11.973], [0.684, 6.24, 7.973], [7.39, 7.521, 11.236], [0.181, 1.954, 5.751], [3.672, 9.9, 8.055], [0.386, 4.63, 14.957], [10.15, 7.222, 5.775], [4.408, 3.951, 9.695], [7.643, 7.976, 5.852], [10.272, 6.209, 9.349], [6.54, 6.491, 7.651], [8.519, 3.264, 5.483], [4.946, 0.069, 10.218], [8.286, 5.022, 15.445], [5.299, 6.483, 8.662], [2.772, 0.63, 7.454], [2.308, 6.709, 11.672], [8.764, 8.369, 11.003], [7.267, 3.893, 7.705], [9.726, 9.904, 8.924], [1.925, 5.209, 11.234], [4.418, 3.445, 8.154], [9.18, 8.419, 6.279], [9.658, 9.838, 5.603], [4.358, 3.107, 6.584], [4.987, 6.878, 5.572], [2.139, 1.494, 8.682], [0.599, 3.74, 13.553], [1.559, 10.446, 6.611], [6.362, 6.076, 13.314], [0.732, 6.16, 6.343], [6.57, 6.749, 6.062], [5.23, 8.03, 9.193], [3.713, 6.039, 6.235], [9.44, 8.628, 7.898], [3.912, 6.239, 7.839], [4.794, 2.663, 10.602], [4.262, 9.302, 9.446], [9.943, 7.528, 10.228], [8.556, 4.02, 8.66], [9.779, 0.637, 7.847], [4.768, 7.626, 11.916], [1.264, 2.35, 14.074], [2.232, 6.563, 5.842], [0.381, 2.247, 10.551], [5.398, 5.27, 9.748], [9.799, 5.707, 17.442], [8.516, 3.241, 10.103], [9.737, 5.641, 15.711], [7.074, 5.351, 5.412], [8.817, 5.601, 8.983], [9.812, 3.618, 12.556], [9.993, 3.36, 6.174], [0.557, 5.234, 10.38], [2.575, 1.039, 11.17], [3.708, 4.437, 5.887], [0.59, 10.185, 9.798], [3.584, 1.677, 6.495], [1.756, 4.43, 12.642], [7.146, 3.866, 6.08], [2.998, 4.469, 10.283], [3.046, 8.807, 10.39], [8.54, 9.668, 10.003], [3.216, 8.034, 11.813], [5.812, 2.971, 5.85], [2.272, 0.753, 17.829], [0.732, 6.664, 23.535], [7.736, 6.663, 23.528], [4.236, 0.044, 22.058], [5.985, 2.709, 23.158], [7.735, 0.046, 22.059], [5.985, 4.18, 21.765], [9.487, 6.708, 21.572], [9.484, 2.708, 23.165], [5.91, 6.654, 17.199], [4.495, 9.608, 18.485], [0.518, 7.937, 19.144], [1.038, 9.581, 18.033], [5.986, 6.707, 21.572], [9.486, 4.18, 21.774], [4.594, 2.407, 16.133], [9.793, 0.008, 17.835], [4.172, 5.503, 19.841], [9.337, 0.057, 13.494], [7.736, 5.294, 22.055], [7.731, 3.856, 23.585], [0.596, 5.43, 19.851], [0.735, 5.296, 22.061], [1.256, 8.148, 14.563], [3.943, 3.088, 19.601], [7.968, 5.408, 19.91], [9.922, 3.933, 18.552], [2.372, 1.761, 19.554], [6.544, 2.395, 15.302], [8.28, 2.74, 18.959], [2.482, 1.46, 21.575], [2.484, 9.432, 21.774], [9.455, 1.077, 19.414], [10.47, 2.882, 17.086], [0.841, 0.183, 19.974], [0.733, 0.046, 22.061], [5.987, 1.457, 21.575], [6.259, 6.55, 19.24], [2.481, 6.711, 21.577], [8.915, 1.792, 14.748], [4.235, 5.295, 22.056], [4.782, 4.398, 15.584], [4.237, 6.661, 23.531], [7.801, 7.801, 18.941], [9.484, 9.431, 21.769], [4.236, 3.854, 23.583], [4.206, 0.473, 19.954], [5.986, 9.429, 21.768], [6.261, 2.048, 19.438], [7.578, 0.47, 19.9], [9.36, 8.88, 12.405], [0.734, 1.414, 23.536], [2.562, 6.738, 14.8], [9.386, 6.844, 19.416], [2.485, 2.708, 23.161], [2.809, 3.221, 16.732], [7.734, 9.105, 23.586], [0.732, 9.106, 23.586], [10.124, 7.084, 15.108], [2.507, 5.901, 17.673], [2.258, 6.742, 19.332], [2.484, 7.959, 23.162], [4.236, 9.103, 23.585], [0.735, 3.857, 23.588], [2.818, 8.613, 18.676], [7.735, 1.414, 23.534], [5.408, 1.426, 17.775], [4.234, 1.412, 23.53], [2.485, 4.181, 21.772], [9.484, 1.46, 21.578], [5.985, 7.957, 23.158], [9.484, 7.958, 23.158], [1.458, 1.944, 16.114], [6.113, 7.893, 16.591], [3.373, 1.148, 15.245], [4.588, 4.255, 19.358], [5.844, 4.17, 18.852], [4.451, 1.03, 12.732], [7.222, 8.79, 14.558], [5.191, 8.179, 19.517], [1.504, 9.011, 16.25], [0.694, 10.257, 14.039], [7.743, 2.111, 15.048], [0.569, 2.673, 19.621], [2.889, 5.195, 15.908], [5.543, 9.067, 16.868], [8.103, 9.735, 14.853], [2.647, 8.952, 13.03], [6.443, 5.575, 15.178], [6.922, 7.737, 15.473], [2.618, 0.6, 13.447], [6.588, 8.74, 13.363]]}, "structure_after_r2SCAN": {"cell_angstrom": [10.5, 10.5, 29.0], "elements": "Si Si Si Si O Si O O O O O O O O Si O Si O O O O Si Si O Si O Si Si O Si O Si O O Si O O Si Si O Si O O O Si O Si O O O O O O O O Si O O O Si O O O O O O Si O O O Si O O O O Hf Hf Hf O O Hf O Hf O Hf O O Hf O O Hf Hf O O Hf Hf O O Hf Hf O O O O Hf O O Hf O Hf O O Hf O O O O O O O Hf O O O O Hf Hf O O O O O Hf Hf O O O O O O O O Hf Hf Sc B O B O O B O O O B O Sc O O O Sc O Sc O", "tags": "10110101010010101001100110010000001010010001110011011111001011010101111012222222211112211112212111111122111221212121221211121121221112221212222211111111111111111111", "positions_angstrom": [[6.277, 7.359, 12.417], [0.029, 0.477, 6.403], [4.334, 1.226, 11.138], [1.381, 1.071, 10.033], [0.359, 4.674, 5.764], [9.44, 2.556, 11.25], [9.82, 3.483, 7.786], [8.861, 1.239, 11.952], [0.684, 6.24, 7.973], [7.429, 7.489, 11.242], [0.181, 1.954, 5.751], [3.672, 9.9, 8.055], [0.36, 4.675, 14.737], [10.15, 7.222, 5.775], [4.42, 3.954, 9.68], [7.643, 7.976, 5.852], [10.273, 6.203, 9.34], [6.54, 6.491, 7.651], [8.519, 3.264, 5.483], [4.975, 0.078, 10.178], [8.231, 4.912, 15.156], [5.299, 6.483, 8.662], [2.772, 0.63, 7.454], [2.333, 6.67, 11.579], [8.793, 8.358, 11.017], [7.267, 3.893, 7.705], [9.726, 9.904, 8.924], [1.931, 5.172, 11.155], [4.418, 3.445, 8.154], [9.18, 8.419, 6.279], [9.658, 9.838, 5.603], [4.358, 3.107, 6.584], [4.987, 6.878, 5.572], [2.139, 1.494, 8.682], [0.613, 3.682, 13.44], [1.559, 10.446, 6.611], [6.265, 5.954, 13.192], [0.732, 6.16, 6.343], [6.57, 6.749, 6.062], [5.258, 8.035, 9.178], [3.713, 6.039, 6.235], [9.44, 8.628, 7.898], [3.912, 6.239, 7.839], [4.811, 2.685, 10.611], [4.292, 9.305, 9.421], [9.969, 7.516, 10.24], [8.556, 4.02, 8.66], [9.779, 0.637, 7.847], [4.781, 7.642, 11.872], [1.35, 2.377, 14.052], [2.232, 6.563, 5.842], [0.37, 2.196, 10.543], [5.397, 5.278, 9.757], [9.736, 5.614, 17.143], [8.498, 3.21, 10.082], [9.632, 5.619, 15.451], [7.074, 5.351, 5.412], [8.817, 5.601, 8.983], [9.802, 3.565, 12.5], [9.993, 3.36, 6.174], [0.534, 5.201, 10.358], [2.608, 1.03, 11.139], [3.708, 4.437, 5.887], [0.606, 10.158, 9.786], [3.584, 1.677, 6.495], [1.783, 4.363, 12.542], [7.146, 3.866, 6.08], [2.971, 4.44, 10.179], [3.061, 8.799, 10.333], [8.556, 9.655, 10.017], [3.228, 7.998, 11.73], [5.812, 2.971, 5.85], [2.557, 0.299, 17.599], [0.753, 6.528, 23.154], [7.756, 6.527, 23.147], [4.256, -0.092, 21.677], [6.005, 2.573, 22.777], [7.755, -0.09, 21.678], [6.005, 4.044, 21.384], [9.507, 6.572, 21.192], [9.504, 2.573, 22.784], [5.757, 6.458, 16.859], [4.394, 9.524, 18.007], [0.52, 7.734, 18.875], [1.098, 9.344, 17.817], [6.006, 6.571, 21.191], [9.506, 4.044, 21.393], [4.526, 2.352, 15.997], [10.154, 0.203, 17.293], [4.242, 5.332, 19.407], [9.308, 0.07, 13.511], [7.756, 5.158, 21.674], [7.751, 3.721, 23.204], [0.578, 5.233, 19.498], [0.756, 5.16, 21.68], [1.189, 8.058, 14.321], [4.203, 2.897, 19.514], [7.883, 5.319, 19.565], [10.057, 3.8, 18.182], [2.564, 1.657, 19.118], [6.585, 2.806, 15.287], [8.406, 2.622, 18.55], [2.502, 1.324, 21.194], [2.504, 9.296, 21.393], [9.542, 0.957, 19.026], [10.683, 2.935, 16.646], [0.85, -0.002, 19.614], [0.753, -0.089, 21.68], [6.007, 1.321, 21.194], [6.242, 6.535, 18.881], [2.501, 6.575, 21.196], [8.825, 1.837, 14.7], [4.255, 5.159, 21.676], [4.423, 4.238, 15.26], [4.257, 6.525, 23.15], [7.837, 7.673, 18.484], [9.504, 9.295, 21.388], [4.256, 3.718, 23.202], [4.241, 0.31, 19.606], [6.006, 9.293, 21.387], [6.302, 1.881, 19.083], [7.662, 0.342, 19.508], [9.418, 8.889, 12.409], [0.755, 1.278, 23.155], [2.444, 6.604, 14.516], [9.353, 6.669, 19.04], [2.505, 2.572, 22.78], [2.867, 2.766, 17.043], [7.754, 8.969, 23.205], [0.752, 8.97, 23.205], [10.016, 7.058, 14.851], [2.256, 5.589, 17.31], [2.256, 6.49, 18.961], [2.504, 7.823, 22.781], [4.256, 8.968, 23.204], [0.755, 3.721, 23.207], [2.865, 8.291, 18.355], [7.755, 1.278, 23.154], [5.468, 1.171, 17.456], [4.254, 1.276, 23.149], [2.505, 4.045, 21.391], [9.504, 1.324, 21.198], [6.006, 7.821, 22.777], [9.504, 7.822, 22.778], [1.409, 1.544, 16.003], [6.002, 7.693, 16.245], [3.354, 1.065, 15.118], [4.706, 4.069, 18.992], [5.857, 3.933, 18.29], [4.503, 0.992, 12.692], [7.298, 8.689, 14.526], [5.295, 8.2, 19.081], [1.541, 8.816, 16.009], [0.693, 10.35, 14.045], [7.724, 2.303, 14.986], [0.677, 2.458, 19.181], [2.521, 4.974, 15.503], [5.261, 8.815, 16.347], [8.122, 9.692, 14.835], [2.61, 8.934, 12.911], [6.304, 5.303, 15.005], [7.101, 7.586, 15.383], [2.64, 0.55, 13.33], [6.62, 8.645, 13.354]]}, "run_times": ["melt and quench of 2 cells with the learned potential PET-MAD, 64 runs (164 atoms): 2,344 to 6,112 s each on 4 vCPUs (AMD EPYC, Intel Xeon).", "r²SCAN relaxation, 128 runs (164 atoms): 100 to 1,274 s each on 16 vCPUs (AMD EPYC, Intel Xeon).", "HSE06 single point, 4 runs (164 atoms): 484 to 896 s each on 16 vCPUs (AMD EPYC, Intel Xeon)."]}